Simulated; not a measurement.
{"material": "amorphous In₁₃Ge₁₀Se₆₁Te₁₆", "nominal_atomic_percent": {"Ge": 10.0, "In": 13.0, "Se": 61.0, "Te": 16.0}, "how_its_cells_were_made": "A learned potential (a NEP) cooled 6 melts of about 100 atoms (starting temperature 1200 K) at 0.7 K/ps, under 0.3 GPa, and another, PET-MAD, annealed them. VASP, in r²SCAN+rVV10 without spin, then relaxed each glass's atoms and volume at 0 K. The melts were cooled under a load, which was chosen to bring six trial glasses near their measured densities. So fast a quench leaves more disorder than a real glass has, and the composition may really crystallise or unmix.", "cell": "Number 1 of 6. One cell's values scatter about the glass's.", "atoms_in_the_cell": {"Ge": 10, "In": 12, "Se": 60, "Te": 16}, "structure": {"method": "A learned potential's quench, last relaxed in r²SCAN+rVV10 by our DFT code.", "cubic_cell_side_angstrom": 14.521, "positions_angstrom": {"Ge": [[6.8, 1.05, 9.43], [7.05, 6.01, 4.91], [13.77, 2.2, 9.88], [11.01, 2.07, 0.7], [14.52, 5.73, 4.6], [8.12, 2.82, 3.35], [7.87, 12.45, 7.69], [10.96, 12.98, 0.41], [10.75, 5.17, 13.58], [1.24, 7.09, 1.46]], "In": [[11.2, 10.77, 2.74], [11.34, 11.33, 6.4], [13.3, 13.81, 11.31], [5.02, 10.01, 8.19], [11.97, 7.85, 5.16], [4.24, 1.7, 1.52], [8.65, 8.79, 6.01], [14.18, 0.21, 6.87], [0.16, 4.57, 7.9], [3.39, 13.68, 4.43], [1.79, 2.22, 4.14], [5.62, 2.21, 5.79]], "Se": [[11.41, 5.37, 11.31], [12.3, 5.29, 5.2], [0.07, 8.9, 2.48], [2.06, 11.98, 8.49], [0.37, 10.19, 12.3], [13.03, 11.34, 4.47], [2.31, 0.76, 6.27], [3.51, 8.18, 7.06], [8.98, 6.1, 6.23], [5.53, 1.6, 13.77], [1.71, 4.68, 5.85], [11.26, 12.14, 11.55], [2.82, 11.02, 0.96], [5.56, 12.4, 7.27], [13.81, 2.38, 3.65], [3.65, 7.32, 1.51], [0.76, 13.29, 13.0], [12.92, 2.62, 7.65], [6.06, 14.23, 4.5], [4.87, 1.46, 8.15], [6.38, 13.81, 11.02], [7.81, 9.84, 12.75], [3.85, 10.44, 10.55], [2.36, 0.1, 2.25], [0.55, 5.06, 2.42], [13.4, 9.84, 10.56], [12.23, 11.0, 0.35], [8.83, 11.62, 5.64], [9.73, 13.31, 12.9], [0.19, 8.19, 4.78], [5.17, 5.02, 6.13], [7.39, 8.84, 8.57], [10.48, 7.31, 0.08], [3.98, 5.79, 12.13], [7.36, 5.02, 2.73], [12.53, 0.25, 0.6], [12.42, 3.92, 0.17], [1.65, 8.21, 12.49], [2.74, 11.26, 4.96], [0.59, 0.27, 9.5], [6.77, 0.78, 2.47], [2.49, 3.6, 0.29], [4.2, 3.26, 3.67], [9.63, 12.85, 2.37], [5.89, 7.13, 11.93], [12.7, 12.69, 8.15], [7.34, 2.91, 10.82], [12.08, 1.59, 11.36], [4.63, 12.23, 14.38], [8.62, 4.21, 14.04], [6.41, 8.27, 4.61], [11.11, 8.92, 7.38], [8.19, 2.57, 5.63], [0.61, 4.06, 10.38], [10.11, 8.56, 3.49], [0.37, 6.74, 13.79], [9.22, 1.94, 13.65], [10.37, 2.26, 2.98], [7.56, 9.66, 0.57], [14.16, 7.15, 7.78]], "Te": [[10.77, 8.93, 12.64], [3.59, 1.75, 12.08], [8.99, 0.16, 8.35], [8.06, 4.49, 8.9], [5.73, 5.9, 8.45], [9.64, 7.1, 10.78], [3.86, 13.67, 11.03], [8.69, 10.84, 9.54], [0.08, 10.59, 8.22], [3.93, 10.12, 3.03], [6.87, 12.08, 1.14], [4.37, 5.22, 0.11], [13.33, 14.41, 4.21], [5.09, 9.56, 12.65], [1.12, 1.23, 13.34], [1.75, 8.04, 8.91]]}}, "density": {"method": "The volume that VASP's r²SCAN+rVV10 gave after the learned potential's quench.", "known_error": "It was about 4% under the measured density in 32 chalcogenide glasses and films.", "g_per_cm3": 4.82}, "thermal_conductivity": {"method": "Calculated by the harmonic theory of Allen and Feldman, in r²SCAN+rVV10 without spin, by our plane-wave PAW DFT code. That relaxed the cell's atoms again at its volume, to 0.003 eV/Å, and found its force constants by perturbation theory, at 300 eV and Γ. They were interpolated to 4×4×4 wavevectors, with the long-ranged forces of the Born charges. A mode's diffusivity sums its couplings to the others by the heat flux, and we gave that sum's delta function a Gaussian's standard deviation of 0.36 meV, which is four spacings of the lower half of the modes. The modes have Bose–Einstein statistics, and the structure is frozen at every temperature. Anharmonicity, the long free paths of sound waves, any electrons' heat and a film's interfaces are left out.", "known_error": "It usually reads low, and it failed its check on changes. For about 35 chalcogenide glasses and films at room temperature, it gave a median of about 0.75 of the measured value, and 0.6 to 1.15 for eight in ten. Most bulk selenides read about 0.7, as did Ge₂Sb₂Te₅, the best-measured film, while one laboratory's films and two Te-rich glasses mostly read high. It followed the changes among bulk Ge–Ga–Se glasses, but among like tellurides it did worse than assuming none. Other temperatures are unchecked, and many such glasses soften or crystallise below 600 K.", "at_300_k_w_per_m_k": 0.14, "along_x_y_and_z_at_300_k_w_per_m_k": [0.112, 0.165, 0.142], "by_temperature_w_per_m_k": {"100 K": 0.129, "150 K": 0.135, "200 K": 0.138, "250 K": 0.139, "300 K": 0.14, "400 K": 0.141, "500 K": 0.141, "600 K": 0.141}}, "dielectric_response": {"method": "Perturbation theory in r²SCAN+rVV10 by our DFT code, on one shifted k-point, with the ions' part from the harmonic modes at Γ. One soft mode can dominate that part in a cell.", "known_error": "These weren't checked against measurements, and defect levels in a quenched cell's gap can inflate them. In 99 chalcogenide cells the electronic constant was a median 6% above that of a method in VASP, and the static one 9%.", "electronic_dielectric_constant": 8.63, "static_dielectric_constant": 15.8, "mean_born_charges_e": {"Ge": 2.47, "In": 2.93, "Se": -1.21, "Te": 0.8}}, "run_times": ["r²SCAN+rVV10 relaxation, perturbation theory with a field and Allen–Feldman sums in our DFT code (98 atoms): 989 s on 16 vCPUs (AMD EPYC)."]}